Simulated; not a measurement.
{"formula": "Cu2CoFe3(PO4)6", "space_group": "P1", "property": "electric field gradients and quadrupole couplings", "method": {"name": "r²SCAN+U (U = 3 eV on Cu, 2.3 eV on Co and 2.5 eV on Fe)", "program": "dft", "known_error": "In our tests on 74 crystals, none a known magnet or with a U, 83 quadrupole couplings lay typically 10% from the measured ones, but small ones can be far off, and in four salts with nearly degenerate d orbitals Fe's Mössbauer splittings were mostly 1.6 to 3 times too large."}, "notes": ["The gradients are for atoms at rest. Vzz is the tensor's principal value of largest size. A coupling is the size of eQVzz/h, for the isotope's tabulated quadrupole moment Q (Stone, IAEA, INDC(NDS)-0833, 2021). A site's number counts its element's sites in the structure's order.", "The gradients are those of the magnetic state, whose order, uneven filling of the orbitals or slight distortion can give a site a gradient or an asymmetry that the structure's symmetry forbids. Where it makes a site's atoms differ, the largest is given. An NQR line leaves out the hyperfine field of that order, which would split it.", "The remaining notes are on the crystal's structure and ground state.", "r²SCAN+U can choose the wrong magnetic order, or give one to a crystal that really has none.", "With a U, an order of the d orbitals can distort a crystal far more than it really does."], "caution": "Some of these results are doubtful; see the notes after them.", "values": {"sites": {"Cu1": {"Vzz_1e21_V_per_m2": -22.5, "asymmetry": 0.22, "Vzz_axis": "at 88° to its shortest bond (to O)", "isotope": "63Cu", "quadrupole_coupling_size_MHz": 120, "highest_NQR_line_MHz": 60.4}, "Cu2": {"Vzz_1e21_V_per_m2": -21.0, "asymmetry": 0.36, "Vzz_axis": "at 84° to its shortest bond (to O)", "isotope": "63Cu", "quadrupole_coupling_size_MHz": 112, "highest_NQR_line_MHz": 57.2}, "Co": {"Vzz_1e21_V_per_m2": 17.8, "asymmetry": 0.34, "isotope": "59Co", "quadrupole_coupling_size_MHz": 181, "highest_NQR_line_MHz": 38.4}, "Fe1": {"Vzz_1e21_V_per_m2": 2.83, "asymmetry": 0.21}, "Fe2": {"Vzz_1e21_V_per_m2": -2.56, "asymmetry": 0.97}, "Fe3": {"Vzz_1e21_V_per_m2": 2.45, "asymmetry": 0.46}, "P1": {"Vzz_1e21_V_per_m2": -1.56, "asymmetry": 0.98}, "P2": {"Vzz_1e21_V_per_m2": -1.5, "asymmetry": 0.71}, "P3": {"Vzz_1e21_V_per_m2": 1.0, "asymmetry": 0.5}, "P4": {"Vzz_1e21_V_per_m2": 0.62, "asymmetry": 0.05}, "P5": {"Vzz_1e21_V_per_m2": 1.68, "asymmetry": 0.76}, "P6": {"Vzz_1e21_V_per_m2": -1.44, "asymmetry": 0.76}, "O1": {"Vzz_1e21_V_per_m2": 9.53, "asymmetry": 0.09, "isotope": "17O", "quadrupole_coupling_size_MHz": 5.9, "highest_NQR_line_MHz": 1.77}, "O2": {"Vzz_1e21_V_per_m2": -10.7, "asymmetry": 0.56, "isotope": "17O", "quadrupole_coupling_size_MHz": 6.62, "highest_NQR_line_MHz": 1.88}, "O3": {"Vzz_1e21_V_per_m2": 9.48, "asymmetry": 0.9, "isotope": "17O", "quadrupole_coupling_size_MHz": 5.87, "highest_NQR_line_MHz": 1.58}, "O4": {"Vzz_1e21_V_per_m2": 10.4, "asymmetry": 0.19, "isotope": "17O", "quadrupole_coupling_size_MHz": 6.44, "highest_NQR_line_MHz": 1.92}, "O5": {"Vzz_1e21_V_per_m2": 10.5, "asymmetry": 0.41, "isotope": "17O", "quadrupole_coupling_size_MHz": 6.49, "highest_NQR_line_MHz": 1.89}, "O6": {"Vzz_1e21_V_per_m2": 9.55, "asymmetry": 0.96, "isotope": "17O", "quadrupole_coupling_size_MHz": 5.91, "highest_NQR_line_MHz": 1.57}, "O7": {"Vzz_1e21_V_per_m2": -9.79, "asymmetry": 0.94, "isotope": "17O", "quadrupole_coupling_size_MHz": 6.06, "highest_NQR_line_MHz": 1.62}, "O8": {"Vzz_1e21_V_per_m2": 10.1, "asymmetry": 0.23, "isotope": "17O", "quadrupole_coupling_size_MHz": 6.26, "highest_NQR_line_MHz": 1.86}, "O9": {"Vzz_1e21_V_per_m2": 10.4, "asymmetry": 0.16, "isotope": "17O", "quadrupole_coupling_size_MHz": 6.46, "highest_NQR_line_MHz": 1.93}, "O10": {"Vzz_1e21_V_per_m2": -8.85, "asymmetry": 0.9, "isotope": "17O", "quadrupole_coupling_size_MHz": 5.48, "highest_NQR_line_MHz": 1.47}, "O11": {"Vzz_1e21_V_per_m2": 9.49, "asymmetry": 0.99, "isotope": "17O", "quadrupole_coupling_size_MHz": 5.88, "highest_NQR_line_MHz": 1.56}, "O12": {"Vzz_1e21_V_per_m2": 10.3, "asymmetry": 0.16, "isotope": "17O", "quadrupole_coupling_size_MHz": 6.38, "highest_NQR_line_MHz": 1.9}, "O13": {"Vzz_1e21_V_per_m2": 10.4, "asymmetry": 0.12, "isotope": "17O", "quadrupole_coupling_size_MHz": 6.43, "highest_NQR_line_MHz": 1.92}, "O14": {"Vzz_1e21_V_per_m2": 9.18, "asymmetry": 0.88, "isotope": "17O", "quadrupole_coupling_size_MHz": 5.68, "highest_NQR_line_MHz": 1.53}, "O15": {"Vzz_1e21_V_per_m2": -11.2, "asymmetry": 0.44, "isotope": "17O", "quadrupole_coupling_size_MHz": 6.91, "highest_NQR_line_MHz": 2.0}, "O16": {"Vzz_1e21_V_per_m2": 10.1, "asymmetry": 0.02, "isotope": "17O", "quadrupole_coupling_size_MHz": 6.26, "highest_NQR_line_MHz": 1.88}, "O17": {"Vzz_1e21_V_per_m2": 9.22, "asymmetry": 0.42, "isotope": "17O", "quadrupole_coupling_size_MHz": 5.71, "highest_NQR_line_MHz": 1.66}, "O18": {"Vzz_1e21_V_per_m2": 9.41, "asymmetry": 0.9, "isotope": "17O", "quadrupole_coupling_size_MHz": 5.83, "highest_NQR_line_MHz": 1.57}, "O19": {"Vzz_1e21_V_per_m2": 9.48, "asymmetry": 0.84, "isotope": "17O", "quadrupole_coupling_size_MHz": 5.87, "highest_NQR_line_MHz": 1.59}, "O20": {"Vzz_1e21_V_per_m2": -9.42, "asymmetry": 0.58, "isotope": "17O", "quadrupole_coupling_size_MHz": 5.83, "highest_NQR_line_MHz": 1.65}, "O21": {"Vzz_1e21_V_per_m2": 9.35, "asymmetry": 0.53, "isotope": "17O", "quadrupole_coupling_size_MHz": 5.79, "highest_NQR_line_MHz": 1.66}, "O22": {"Vzz_1e21_V_per_m2": -9.24, "asymmetry": 0.93, "isotope": "17O", "quadrupole_coupling_size_MHz": 5.72, "highest_NQR_line_MHz": 1.53}, "O23": {"Vzz_1e21_V_per_m2": 8.72, "asymmetry": 0.58, "isotope": "17O", "quadrupole_coupling_size_MHz": 5.4, "highest_NQR_line_MHz": 1.53}, "O24": {"Vzz_1e21_V_per_m2": 10.2, "asymmetry": 0.24, "isotope": "17O", "quadrupole_coupling_size_MHz": 6.31, "highest_NQR_line_MHz": 1.87}}}, "structure": {"cell": {"a": 8.247, "b": 8.336, "c": 8.533, "alpha": 117.76, "beta": 92.53, "gamma": 118.09}, "sites": [["Cu", "1a", 0, 0, 0], ["Cu", "1a", 0.4959, 0.9899, 0.4865], ["Co", "1a", 0.852, 0.2766, 0.1409], ["Fe", "1a", 0.1398, 0.7011, 0.8409], ["Fe", "1a", 0.3583, 0.2878, 0.643], ["Fe", "1a", 0.6393, 0.7048, 0.3489], ["P", "1a", 0.0589, 0.7822, 0.5236], ["P", "1a", 0.2413, 0.4775, 0.0305], ["P", "1a", 0.4534, 0.1992, 0.2419], ["P", "1a", 0.5463, 0.7872, 0.7435], ["P", "1a", 0.7561, 0.5278, 0.9646], ["P", "1a", 0.9437, 0.2046, 0.4596], ["O", "1a", 0.0222, 0.5679, 0.3713], ["O", "1a", 0.0654, 0.8137, 0.7181], ["O", "1a", 0.0786, 0.2962, 0.0475], ["O", "1a", 0.1046, 0.1782, 0.5118], ["O", "1a", 0.1731, 0.5997, 0.9885], ["O", "1a", 0.2532, 0.0288, 0.081], ["O", "1a", 0.2602, 0.9661, 0.5494], ["O", "1a", 0.3116, 0.3675, 0.8809], ["O", "1a", 0.3886, 0.8123, 0.8139], ["O", "1a", 0.3989, 0.6583, 0.2261], ["O", "1a", 0.4488, 0.1657, 0.4065], ["O", "1a", 0.4991, 0.4232, 0.3073], ["O", "1a", 0.5054, 0.5629, 0.6725], ["O", "1a", 0.5555, 0.8269, 0.5826], ["O", "1a", 0.5938, 0.3329, 0.7732], ["O", "1a", 0.6117, 0.171, 0.1716], ["O", "1a", 0.6935, 0.6478, 0.1156], ["O", "1a", 0.7411, 0.0249, 0.4374], ["O", "1a", 0.7453, 0.9585, 0.906], ["O", "1a", 0.8251, 0.4117, 0.0143], ["O", "1a", 0.8948, 0.8103, 0.4853], ["O", "1a", 0.9114, 0.6974, 0.9333], ["O", "1a", 0.9375, 0.1714, 0.2666], ["O", "1a", 0.9775, 0.4201, 0.6103]], "relaxed_in": "r²SCAN+U (U = 3 eV on Cu, 2.3 eV on Co and 2.5 eV on Fe)", "starting_structure": "a calculated one from the Materials Project"}, "ground_state": {"method": "r²SCAN+U", "program": "dft", "energy_above_hull_meV_per_atom": 96, "magnetic_order": "ferrimagnetic", "kind_of_order_is_decided_in_this_method": false}, "notes_on_the_results": {"notes": ["By Löwdin's projections, Cu1's d orbitals hold 9.19 electrons, and dxy + dx²−y² − (dxz + dyz)/2 − dz² is −0.71, with z along the axis of Vzz; Cu2's d orbitals hold 9.20 electrons, and dxy + dx²−y² − (dxz + dyz)/2 − dz² is −0.68, with z along the axis of Vzz. These counts move charge from anions to cations, so they compare only between sites with like neighbours, and to about 0.03 electron. A positive imbalance makes Vzz more positive, but uneven p orbitals, which aren't counted, often outweigh it.", "At Co, Fe1, Fe2, Fe3, P1, P2, P3, P4, P5, P6, O1, O2, O3, O4, O5, O6, O7, O8, O9, O10, O11, O12, O13, O14, O15, O16, O17, O18, O19, O20, O21, O22, O23 and O24, a coarser mesh of k-points may change the gradient by up to a quarter, or by 0.04 × 10²¹ V/m² where it is small.", "Where the asymmetry is near 1, Vzz's sign and axis say little.", "The remaining notes are on the crystal's structure and ground state.", "The crystal's relaxation began in space group R3 with 36 atoms in the primitive cell, and didn't keep that symmetry.", "The magnetic order is undecided, since the lowest states are too close to rank with confidence.", "The electrons with a U may settle in several states, and this is the lowest that a search found in this cell.", "The ground state's Fermi level lies about 0.3 eV below a gap of about 1.3 eV, with 2 holes between them for every 36 atoms.", "The crystal comes out as a metal with its U, which suits insulators: a U favours moments, and an order of charges or orbitals that would open a gap can be missed."]}, "run_times": {"this_property": ["r²SCAN+U single point with electric field gradients, 2 runs (36 atoms, spin-polarised): 4.8 min (5×5×5 k-mesh) and 17 min (252 k-points) on 16 vCPUs (AMD EPYC).", "r²SCAN+U single point (36 atoms, 210 k-points, spin-polarised): 9.1 min on 16 vCPUs (AMD EPYC).", "Together these used 8.1 vCPU-hours."]}}